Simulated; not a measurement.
{"formula": "Ca5Si2O8(CO3)", "space_group": "P2_1/c", "property": "elastic stiffness", "method": {"name": "r²SCAN, from the stresses under strains of about 1% with the atoms relaxed, at 0 K", "program": "dft", "known_error": "In our tests of r²SCAN on semiconductors and insulators without moments, the bulk modulus was typically 6% from the measured one (167 crystals), and the shear modulus 4%, mostly too high (57)."}, "notes": ["The constants are the independent ones, in Voigt's notation, with x along a and y in the plane of a and b.", "The first three moduli are a polycrystal's, as Hill's means of Reuss's and Voigt's bounds, and they give the sound speeds and the Debye temperature. The hydrostatic bulk modulus is a single crystal's, in the limit of zero pressure. The minimum conductivity is Cahill's estimate of what vibrations alone would carry in the same solid fully disordered, at high temperature, and isn't the crystal's.", "An elastically stable crystal can still have unstable vibrations.", "The remaining notes are on the crystal's structure and ground state.", "The gap in r²SCAN is typically 20 to 30% too narrow, by our tests."], "structure": {"cell": {"a": 14.145, "b": 6.687, "c": 10.456, "beta": 101.35}, "sites": [["Ca", "4e", 0.0445, 0.0608, 0.2602], ["Ca", "4e", 0.111, 0.7418, 0.0323], ["Ca", "4e", 0.3262, 0.0082, 0.1333], ["Ca", "4e", 0.3308, 0.0086, 0.5458], ["Ca", "4e", 0.4264, 0.6599, 0.3595], ["Si", "4e", 0.1044, 0.2497, 0.0266], ["Si", "4e", 0.4434, 0.223, 0.3666], ["C", "4e", 0.2196, 0.6994, 0.3114], ["O", "4e", 0.0305, 0.1617, 0.8991], ["O", "4e", 0.0337, 0.1523, 0.6162], ["O", "4e", 0.1288, 0.7181, 0.2924], ["O", "4e", 0.1653, 0.0686, 0.1095], ["O", "4e", 0.17, 0.0766, 0.4769], ["O", "4e", 0.2638, 0.6974, 0.2141], ["O", "4e", 0.2703, 0.688, 0.4289], ["O", "4e", 0.3887, 0.1667, 0.7349], ["O", "4e", 0.4031, 0.505, 0.8607], ["O", "4e", 0.418, 0.1641, 0.9948], ["O", "4e", 0.4406, 0.7415, 0.1265]], "relaxed_in": "r²SCAN", "starting_structure": "a measured one from the Crystallography Open Database"}, "values": {"bulk_modulus_GPa": 84.2, "shear_modulus_GPa": 49.8, "young_modulus_GPa": 125, "poisson_ratio": 0.25, "elastically_stable": true, "elastic_constants_GPa": {"C11": 174, "C12": 35.9, "C13": 61.9, "C22": 145, "C23": 41.5, "C33": 168, "C44": 56.8, "C55": 48.4, "C66": 34.4, "C15": 9.3, "C25": -0.9, "C35": -2.2, "C46": -2.0}, "density_g_per_cm3": 3.05, "hydrostatic_bulk_modulus_GPa": 83.5, "bulk_modulus_bounds_GPa": [83.5, 85.0], "shear_modulus_bounds_GPa": [48.5, 51.1], "universal_anisotropy_index": 0.28, "bulk_over_shear_modulus": 1.69, "young_moduli_along_x_y_z_GPa": [146, 131, 139], "linear_compressibilities_along_x_y_z_per_TPa": [3.51, 5.06, 3.41], "longitudinal_sound_speed_km_per_s": 7.03, "transverse_sound_speed_km_per_s": 4.04, "mean_sound_speed_km_per_s": 4.49, "debye_temperature_K": 572, "minimum_lattice_thermal_conductivity_W_per_m_K": 1.5}, "measured": ["Measured: density 3 g/cm³ (paraspurrite).", "Measured: density 3.014 g/cm³ (spurrite, given as relative density).", "Measured: density 3.025 g/cm³ (spurrite, calculated from X-ray cell)."], "ground_state": {"method": "r²SCAN", "program": "dft", "energy_above_hull_meV_per_atom": 0, "magnetic_order": "none"}, "run_times": {"this_property": ["r²SCAN relaxation in a fixed cell for the elastic constants, 9 runs (76 atoms, 24 k-points): from 32 s (4 steps) to 71 s (5 steps) on 16 vCPUs (AMD EPYC), summing to 8.6 min."]}}